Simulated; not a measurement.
{"formula": "Ti3AlC2", "space_group": "P6_3/mmc", "property": "vacancy", "of": {"defect": "Al vacancy", "charge": 0}, "method": {"name": "r²SCAN supercell, relaxed in a fixed cell", "program": "dft", "known_error": "In 25 pure metals the vacancy's energy was 0.3 eV from the measured one on average and up to 1.1 eV off; no alloy or metallic compound was checked, and of magnetic compounds only two oxides, whose O vacancies were 0.3 and 0.9 eV too high."}, "notes": ["It is in a supercell of 108 atoms that repeats every 9.2 Å.", "In the compound the chemical potential of Al is at most its element's, and wherever it is lower, the vacancy costs less by as much."], "structure": {"cell": {"a": 3.069, "c": 18.631}, "sites": [["Ti", "2a", 0, 0, 0], ["Ti", "4f", "1/3", "2/3", 0.1271], ["Al", "2b", 0, 0, 0.25], ["C", "4f", "1/3", "2/3", 0.5694]], "relaxed_in": "r²SCAN", "starting_structure": "a calculated one from the Materials Project"}, "values": {"formation_energy_with_its_atom_put_in_its_element_eV": 2.89, "the_same_with_no_atom_moved_eV": 3.01, "element_as": "fcc Al (space group Fm-3m)", "change_of_net_moment_muB": 0.0}, "ground_state": {"method": "r²SCAN", "program": "dft", "energy_above_hull_meV_per_atom": 0, "magnetic_order": "none"}, "notes_on_the_results": {"notes": ["Relaxing moves the nearest atoms: 6 Ti by 0.02 Å outwards on average; 6 Al by 0.06 Å outwards on average.", "A learned potential (PET-OMat) gave DFT its first guess, and found no other low minimum by pushing the atoms around this vacancy."]}, "run_times": {"this_property": ["The learned potential PET-OMat, relaxations of a supercell with a vacancy (107 atoms, 1 defect position): 54 s on 16 vCPUs (AMD EPYC).", "r²SCAN relaxation in a fixed cell, 2 runs (18 k-points, 4 steps): 5.2 min (107 atoms) and 5.6 min (108 atoms) on 16 vCPUs (AMD EPYC).", "r²SCAN single point, 5 runs: from 5 s (12 atoms, 1,764 k-points) to 11 min (107 atoms, 18 k-points, spin-polarised) on 16 vCPUs, summing to 21 min.", "r²SCAN single point (12 atoms, 162 k-points): 7 s on 4 vCPUs (Intel Xeon).", "Together these used 8.8 vCPU-hours.", "Its runs, timed or not, include those on the perfect crystal, but not any shared ones behind its element's energy."]}}